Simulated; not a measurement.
{"formula": "Pd6In5Sn", "space_group": "Cmmm", "property": "Mössbauer parameters", "of": {"nucleus": "119Sn"}, "method": {"name": "r²SCAN", "program": "dft", "known_error": "In our tests its isomer shifts missed 27 measured ones by 0.12 mm/s on average, and its splittings were typically a quarter off, and too large for tin(II)."}, "notes": ["The parameters are for atoms at rest. Velocities are for the γ ray of 23.87 keV. The splitting has the sign of eQVzz, for the excited level's tabulated quadrupole moment Q of −132 mb (Stone, IAEA, INDC(NDS)-0833, 2021).", "The isomer shift is against CaSnO₃ or SnO₂, from the density at the nucleus by a straight line that is fitted to the measured shifts of 27 sites. How well it ranks similar crystals hasn't been tested.", "Spin–orbit coupling is left out, which can move the gradients at and beside In and Sn. In our tests it moved some heavy elements' by next to nothing, and Bi's in Bi₂Se₃ by over half."], "structure": {"cell": {"a": 4.629, "b": 13.879, "c": 6.578}, "sites": [["Pd", "4k", 0, 0, 0.2511], ["Pd", "8n", 0, 0.3345, 0.2499], ["In", "2b", 0.5, 0, 0], ["In", "4i", 0, 0.1672, 0], ["In", "4j", 0, 0.1684, 0.5], ["Sn", "2c", 0.5, 0, 0.5]], "relaxed_in": "r²SCAN", "starting_structure": "a calculated one from the Alexandria database"}, "values": {"sites": {"Sn": {"isomer_shift_mm_per_s": 1.75, "quadrupole_splitting_mm_per_s": 0.03}}}, "ground_state": {"method": "r²SCAN", "program": "dft", "energy_above_hull_meV_per_atom": 35, "magnetic_order": "none"}, "notes_on_the_results": {"notes": ["At Sn, a coarser mesh of k-points changes the quadrupole splitting by 0.03 mm/s.", "So its gradient, in 10²¹ V/m², isn't given as a value: Vzz = −0.36 along b and η = 0.80.", "By Löwdin's projections, Sn's valence shell holds 1.31 s and 2.62 p electrons, of which the p orbital along the axis of Vzz holds 0.87 electrons, and the two across it 0.88 each on average. These counts move charge from anions to cations, so they compare only between sites with like neighbours, and to about 0.03 electron. In our tests an imbalance of under 0.2 electron followed the gradient poorly. In a few test crystals an s electron was worth about +3.6 mm/s of shift, and a p electron −0.4."]}, "run_times": {"this_property": ["r²SCAN single point with electric field gradients, 2 runs (12 atoms): 17 s (432 k-points) and 29 s (900 k-points) on 16 vCPUs (Intel Xeon).", "r²SCAN single point (12 atoms, 432 k-points): 22 s on 16 vCPUs (Intel Xeon).", "Together these used 18 vCPU-minutes."]}}